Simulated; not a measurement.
{"formula": "Eu2ThH8", "space_group": "Immm", "property": "Mössbauer parameters", "of": {"nucleus": "151Eu"}, "method": {"name": "r²SCAN", "program": "dft", "known_error": "In our tests its isomer shifts missed 26 measured ones by 1.3 mm/s on average, of a range of 14."}, "notes": ["The parameters are for atoms at rest. Velocities are for the γ ray of 21.54 keV. The coupling is eQVzz, for the ground level's tabulated quadrupole moment Q of +903 mb (Stone, IAEA, INDC(NDS)-0833, 2021).", "The isomer shift is against EuF₃, from the density at the nucleus by a straight line that is fitted to the measured shifts of 26 sites. It spreads the shifts of Eu(II) about half as widely again as they are measured. For Eu(III) it has held only in oxides and a fluoride. Beside Cl and Br, r²SCAN left that ion partly divalent, and its shift 4 mm/s too low. We haven't compared this nucleus's calculated couplings with measured ones.", "Spin–orbit coupling is left out, which can move the gradients at and beside Eu and Th. In our tests it moved some heavy elements' by next to nothing, and Bi's in Bi₂Se₃ by over half.", "The gradients are those of the magnetic state, whose order, uneven filling of the orbitals or slight distortion can give a site a gradient or an asymmetry that the structure's symmetry forbids.", "The remaining notes are on the crystal's structure and ground state.", "r²SCAN can make the volume of a compound of divalent Eu 5% too small.", "r²SCAN puts europium's filled 4f states too high, so the real gap may be much wider than r²SCAN's.", "The ground state's two gaps alone don't show whether spin–orbit coupling has inverted the bands.", "r²SCAN can choose the wrong magnetic order, or give one to a crystal that really has none."], "values": {"sites": {"Eu": {"isomer_shift_mm_per_s": -9.5, "quadrupole_coupling_mm_per_s": 5.62, "Vzz_1e21_V_per_m2": 4.48, "asymmetry": 0.19, "Vzz_axis": "along c"}}}, "structure": {"cell": {"a": 3.768, "b": 5.744, "c": 11.507}, "sites": [["Eu", "4i", 0, 0, 0.3223], ["Th", "2a", 0, 0, 0], ["H", "4h", 0, 0.2345, 0.5], ["H", "4j", 0.5, 0, 0.1443], ["H", "8l", 0, 0.2599, 0.1522]], "relaxed_in": "r²SCAN", "starting_structure": "a guess, made by putting other elements into another crystal's structure, and relaxing or resizing it with learned potentials"}, "ground_state": {"method": "r²SCAN", "program": "dft", "energy_above_hull_meV_per_atom": 0, "magnetic_order": "antiferromagnetic"}, "notes_on_the_results": {"notes": ["No hyperfine field is given, since in our tests at Eu and Gd its contact part was 3 to 8 times the whole measured field."]}, "run_times": {"this_property": ["r²SCAN single point with electric field gradients (22 atoms, 324 k-points, spin-polarised): 49 s on 16 vCPUs (Intel Xeon)."]}}